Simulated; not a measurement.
{"formula": "CsZnZrTe3", "space_group": "P2_1/m", "property": "altermagnetism and spin splitting", "method": {"name": "r²SCAN+rVV10", "program": "dft", "known_error": "Its classing of a given order agreed with a second analysis for all 137 antiferromagnets in our tests, so it is as sure as the calculated order and structure."}, "notes": ["The values leave out spin–orbit coupling.", "The remaining notes are on the crystal's structure and ground state.", "r²SCAN+rVV10 can give a metal moments that are too large, or that the real one lacks, and can choose the wrong order."], "caution": "The crystal's structure or ground state is in some doubt; see the notes after the results.", "structure": {"cell": {"a": 10.106, "b": 4.224, "c": 10.589, "beta": 113.88}, "sites": [["Cs", "2e", 0.1986, 0.25, 0.2453], ["Zn", "2e", 0.0799, 0.25, 0.6033], ["Zr", "2e", 0.6389, 0.25, 0.1197], ["Te", "2e", 0.1445, 0.25, 0.8678], ["Te", "2e", 0.5288, 0.25, 0.8231], ["Te", "2e", 0.7876, 0.25, 0.4479]], "relaxed_in": "r²SCAN+rVV10", "starting_structure": "a calculated one from the Open Quantum Materials Database"}, "values": {"is_altermagnet": false, "largest_spin_moment_within_a_sphere_μB": 0.58}, "ground_state": {"method": "r²SCAN+rVV10", "program": "dft", "energy_above_hull_meV_per_atom": 35, "magnetic_order": "antiferromagnetic"}, "notes_on_the_results": {"notes": ["In the calculated order, spins are parallel out to 8.45 Å, and opposed in all of the Zr–Zr pairs at 8.66 Å and in none at 8.90 Å. The real crystal's pattern can be another.", "It isn't an altermagnet, since a translation takes one spin's atoms to the other's, which makes the two spins' bands the same at every k-point. None of the orders that were searched is one.", "The remaining notes are on the crystal's structure and ground state.", "The ground state's bands, in r²SCAN+rVV10, touch or overlap only slightly, and that functional can close a real gap."]}}